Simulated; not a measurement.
{"fragment": "Ti(CH3)Cl3", "formula": "TiCH3Cl3", "covered_by": "CH3*, 10 in the cell, or 7.1 a nm²", "face": "Al₃Ti(110)", "about": "Part of a network of reactions for the thermal atomic layer deposition of Al3Ti on itself. The slab was cut from the crystal at rev-vdW-DF2's lattice (a = 3.833, c = 8.610 Å), and is 8.1 Å thick, with its lowest 57% of atoms held and Al outermost. In rev-vdW-DF2 it had the lowest surface energy of 23 endings of 9 low-index faces that aren't polar, each in its smallest cell, at chemical potentials midway between those of the film's equilibria with its two neighbouring solids. In rev-vdW-DF2's tests of this slab with Cl, CO and an adatom, a finer k-mesh than the energies' moved an energy of adsorption by up to 0.03 eV (1.9%), a wider cell (where the site was the same) by 0.007 eV (0.5%), and more held layers by 0.07 eV (4.5%), where the percentages are of those energies' mean size.", "method": "Plane-wave PAW DFT in our DFT code. rev-vdW-DF2 made the structures and vibrations, from starts that learned potentials proposed, and r²SCAN+rVV10, optB88-vdW and RPBE are single points on those structures. optB88-vdW is close kin to rev-vdW-DF2, so their agreement shows little. RPBE has no dispersion, so it binds large fragments too weakly, to the slab and to each other. A star marks what is adsorbed. Energies are electronic, with no zero-point energy unless they say so. PET-MAD ran with D3 dispersion. The slab is Al66Ti18, with its lowest 48 atoms held, in a cell of 1.40 nm² by 30 Å, with a dipole correction. Its k-mesh is 2×2 shifted for structures and 3×3 shifted for energies, which are extrapolated from a Gaussian smearing of 0.2 eV. Each energy had a search for lower electronic states. rev-vdW-DF2's also tested for a magnet, and the other methods have spin only where it found one. In a bond or a structure the slab's atoms are marked (s) and the layer's (l), and z is from the slab's highest atom under the layer alone. Atoms count as bonded within 1.22 times the sum of their covalent radii plus 0.1 Å, and hollows of different stacking aren't told apart. Wavenumbers are with the slab held still, so by the reduced mass the stretch of a bond to one of its atoms is too low, by up to about half where that atom is much the lighter. The layer is held still too, so the stretch of a heavy atom's bond to one of its light atoms can be several times too low. The layer's copies are spectators, and whatever the equation names is added to them. Every structure has that same count, which stay whole on the slab but are arranged anew, and its energy is taken against the layer alone, as its own search arranged it, which needn't be the lowest way. What is added can squeeze the spectators into the rest of a small cell, which can cost more than on a wide face at this coverage. Only a metal atom that is added, bare or in a complex, may bond to spectators, and not if one of its ligands is their like. Any other bond to one counts as another species, and so as another step. Whether such a layer would form, or last at a process's temperature, isn't tested here.", "the_layer_alone_in_rev-vdW-DF2": {"copies_by_their_bonds": {"C to 1 Al": 10}}, "known_errors": ["Against 9 binding energies of H, O and small molecules on Ru, Rh and Ir, derived from measurements, the mean absolute error was 0.33 eV (29% of the mean size) in rev-vdW-DF2, 0.49 (43%) in r²SCAN+rVV10, 0.33 (29%) in optB88-vdW and 0.29 (25%) in RPBE. In rev-vdW-DF2, all of them were too strong. RPBE's error is mostly that of NH₃ and two alkanes, which it binds too weakly or not at all. In rev-vdW-DF2, 7 differences between them of over 0.2 eV (0.61 on average) were 25% off, and 100% had the right sign. So rev-vdW-DF2 missed our pass mark (0.2 eV and 25%, with differences under 50% off and 85% right in sign). Trends between faces are barely tested. No measured case had a halogen, a precursor or a large ligand, or was on Mo or a compound.", "In all 26 whole reactions that were checked against tabulated enthalpies (of metal halides, carbonyls and RuO₄), all four methods put the way from the gaseous precursor to the film too far uphill, by a mean 1.6 to 1.9 eV a molecule (47% to 57% of the mean size). Their spread doesn't show this error, and how it's shared among the steps is unknown.", "That check is of clean faces. Among spectators only two values were checked, water's binding among O on Ru and CO's barrier to burning among O on Rh (with 0.44 of a layer, against the measured 0.5), and the mean absolute error was 0.18 eV (20% of the mean size) in rev-vdW-DF2, 0.33 (37%) in r²SCAN+rVV10, 0.18 (21%) in optB88-vdW and 0.27 (30%) in RPBE. These are too few for a pass.", "A lower arrangement may exist. A fragment that is no step's reactant has seldom had such a start.", "Of 161 random states and tops on covered faces, a search twice as long from another seed found one lower by over 0.1 eV for 29 (18%), by 1.12 eV at most, and only a higher one for 25. It found one for 1 of the 2 that had none.", "In 14 random cases with no spin in the narrower cells, VASP's r²SCAN+rVV10 gave the saddles' heights over their two ends within 0.008 eV of this program's on average (1.0% of their mean size), and 0.04 eV at worst."], "search": "The learned potential PET-MAD relaxed 56 starts, and then 48 changes to the lowest. The starts brought the free molecule down onto the layer or into a hole in it, or took its poses from the clean face, so a lower form may lie behind a barrier. One more had DFT's state on the clean face, held while the spectators settled. Some were set aside, as one of the slab's atoms left its site (5 starts). Another learned potential relaxed the lowest again. DFT relaxed 7 of the proposed structures.", "reaction": "Ti(CH3)Cl3(g) → Ti(CH3)Cl3*", "its_energy_eV": {"covered": {"rev-vdW-DF2": -0.36, "r²SCAN+rVV10": -0.38, "optB88-vdW": -0.51, "RPBE": 0.2, "range": "0.71 eV, 196% of their mean size (0.15 eV without RPBE)", "signs": "differ, but only by RPBE's"}, "clean": {"rev-vdW-DF2": -2.25, "r²SCAN+rVV10": -2.34, "optB88-vdW": -2.25, "RPBE": -0.92}}, "rise_from_the_clean_face_eV": {"rev-vdW-DF2": 1.89, "r²SCAN+rVV10": 1.96, "optB88-vdW": 1.75, "RPBE": 1.12, "range": "0.84 eV, 50% of their mean size (0.21 eV without RPBE)", "signs": "agree"}, "in_rev-vdW-DF2": {"bonded": "it lies clear of the slab", "bonded_on_the_clean_face": "Ti to 4 Al and 1 Ti; C to 1 Al; Cl to 1 Al (×3)", "bonds_to_the_slab_Å": "none, and the nearest contact is 4.14 Å", "own_bonds_Å": {"Ti1–C2": 2.04, "C2–H3": 1.1, "C2–H4": 1.1, "C2–H5": 1.1, "Ti1–Cl6": 2.19, "Ti1–Cl7": 2.19, "Ti1–Cl8": 2.19}, "bader_charge_e": "not given, as its basins were doubtful", "work_function_eV": {"the_layer_alone": 4.74, "with_it": 4.8}, "wavenumbers_cm-1": "17 21 25 34 39 42 110 112 125 142 158 159 369 441 444 525 531 541 1094 1343 1348 2923 3019 3020", "to_the_nearest_spectators_Å": ["Cl7–H(l) 2.90", "Cl6–H(l) 2.96", "H4–H(l) 3.02"], "structure_Å": "Ti1 0.00 0.00 5.56; C2 -0.35 1.88 4.86; H3 -1.35 2.21 5.19; H4 -0.31 1.86 3.76; H5 0.43 2.56 5.25; Cl6 -1.60 -1.24 4.73; Cl7 1.98 -0.55 4.79; Cl8 -0.07 0.17 7.74; H(l) 2.15 1.25 2.52; H(l) -2.91 -2.64 2.47; H(l) -0.12 4.58 2.46"}, "notes": ["Ti(CH3)Cl3* is bound differently on the clean face (Ti to 4 Al and 1 Ti; C to 1 Al; Cl to 1 Al (×3)), so the two faces' values are of unlike states."], "doubts": ["Some of these results are doubtful; see the notes after them."], "notes_on_the_results": {"doubts": ["In rev-vdW-DF2 1 of 7 starts of Ti(CH3)Cl3* didn't stay as they were. The lowest of those moved an atom of the surface by 1.8 Å, 0.36 eV above the given state.", "The layer itself may not last. In rev-vdW-DF2 a structure of it in which one of the slab's atoms left its site lay 0.38 eV lower, and was set aside."]}, "run_times": ["a search for a fragment's layers with the learned potential PET-MAD (172 atoms): 10,396 s on 16 vCPUs (AMD EPYC).", "anneals by molecular dynamics, and relaxations with a learned potential, and not DFT (124 atoms): 43 s on one shared H100.", "relaxations with a learned potential, and not DFT, 2 runs (124 to 132 atoms): 2 to 3 s each on one shared H100.", "rev-vdW-DF2 relaxation of a slab in our DFT code, 12 runs (124 to 132 atoms): 133 to 757 s each on 16 vCPUs (AMD EPYC, Intel Xeon).", "rev-vdW-DF2 single point on a slab in our DFT code, with a search for lower electronic states, 4 runs (124 to 132 atoms): 26 to 539 s each on 16 vCPUs (AMD EPYC, Intel Xeon).", "a search for a fragment's poses with the learned potential PET-MAD (92 atoms): 869 s on 16 vCPUs (Intel Xeon).", "a search for a fragment's poses among spectators with the learned potential PET-MAD (132 atoms): 746 s on 16 vCPUs (Intel Xeon).", "a search for spectators' places around a held fragment with the learned potential PET-MAD (132 atoms): 232 s on 16 vCPUs (AMD EPYC).", "r²SCAN+rVV10 single point on a slab in our DFT code, with a search for lower electronic states, 2 runs (124 to 132 atoms): 127 to 296 s each on 16 vCPUs (AMD EPYC, Intel Xeon).", "optB88-vdW single point on a slab in our DFT code, with a search for lower electronic states, 2 runs (124 to 132 atoms): 45 to 67 s each on 16 vCPUs (AMD EPYC).", "RPBE single point on a slab in our DFT code, with a search for lower electronic states, 2 runs (124 to 132 atoms): 34 to 42 s each on 16 vCPUs (AMD EPYC).", "rev-vdW-DF2 force constants of an adsorbate by finite differences in our DFT code, 2 runs (132 atoms): 348 to 611 s each on 16 vCPUs (AMD EPYC, Intel Xeon)."]}